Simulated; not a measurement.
{"formula": "SrCuSeF", "space_group": "P4/nmm", "property": "Seebeck coefficient against doping and temperature", "of": {"carriers": "electrons"}, "method": {"name": "Boltzmann equation at a constant relaxation time, on HSE06's bands with spin–orbit coupling, as our own script fitted them to its levels and r²SCAN's", "program": "The DFT code and BoltzTraP2 26.3.1", "known_error": "In our only tests with gaps over 1 eV in r²SCAN, on three oxides and TiCoSb, whose gaps reach 2.2 eV, it fell short of all 14 measured coefficients, typically by a third. Our checks add no k-points between the lines that a note describes, so a value can occasionally be off by several times what they show, above all where many bands cross near an edge, as in a supercell."}, "notes": ["Each mass is that of one parabolic band with as many electrons and the same conductivity or Seebeck coefficient.", "The values without an axis are for grains of all orientations side by side.", "While one sign of carrier conducts, the coefficient depends on how the relaxation time changes with energy, and not on its length. The second set of values has scattering in proportion to the density of states, which in doped crystals missed measurements by more, nearly always falling short, and sometimes had the wrong sign.", "The highest power factor is sought among the dopings of 10¹⁷ to 10²¹ per cm³ that give the coefficient the carriers' own sign, and leave the Fermi level within 0.5 eV of the gap.", "Doping only moves the Fermi level in the static crystal's bands, which is crude at 10²¹ per cm³. Phonon drag and polarons are left out, and whether the crystal can be so doped or so heated isn't calculated.", "The remaining notes are on the crystal's structure and ground state.", "r²SCAN puts Cu's and Ag's filled d levels too high, so such a compound's gap is typically 0.6 to 1.1 eV too narrow, and can close."], "caution": "Some of these results are doubtful; see the notes after them.", "values": {"net_doping_per_cm3": [1e+18, 1e+19, 1e+20, 1e+21], "seebeck_coefficient_microvolt_per_K": {"300 K": [-330, -150, -42, null], "600 K": [-422, -231, -82, null], "900 K": [-478, -284, -117, null]}, "seebeck_coefficient_with_scattering_by_density_of_states_microvolt_per_K": {"300 K": [-281, -108, -20, null], "600 K": [-369, -180, -43, null], "900 K": [-420, -227, -66, null]}, "seebeck_coefficient_by_axis_microvolt_per_K": {"a": {"300 K": [-329, -149, -42, null], "600 K": [-422, -231, -82, null], "900 K": [-479, -284, -118, null]}, "c": {"300 K": [-330, -150, -42, null], "600 K": [-423, -232, -81, null], "900 K": [-477, -283, -113, null]}}, "conductivity_over_relaxation_time_1e18_per_ohm_m_s": {"300 K": [0.098, 0.95, 8.1, null], "600 K": [0.092, 0.9, 7.9, null], "900 K": [0.086, 0.84, 7.5, null]}, "conductivity_over_relaxation_time_by_axis_1e18_per_ohm_m_s": {"a": {"300 K": [0.11, 1.1, 9.1, null], "600 K": [0.1, 1.0, 8.8, null], "900 K": [0.096, 0.95, 8.5, null]}, "c": {"300 K": [0.074, 0.72, 6.2, null], "600 K": [0.069, 0.68, 6.0, null], "900 K": [0.065, 0.64, 5.7, null]}}, "fermi_level_above_the_conduction_band_bottom_eV": {"300 K": [-0.03, 0.05, 0.25, null], "600 K": [-0.12, 0.01, 0.24, null], "900 K": [-0.24, -0.05, 0.22, null]}, "conductivity_mass_in_electron_masses": {"300 K": [0.29, 0.3, 0.35, null], "600 K": [0.31, 0.31, 0.36, null], "900 K": [0.33, 0.33, 0.37, null]}, "seebeck_mass_in_electron_masses": {"300 K": [0.28, 0.28, 0.31, null], "600 K": [0.29, 0.29, 0.31, null], "900 K": [0.3, 0.3, 0.31, null]}, "highest_power_factor_over_relaxation_time_1e10_W_per_m_K2_s": {"300 K": 2.2, "600 K": 5.9, "900 K": 10}, "doping_at_that_power_factor_per_cm3": {"300 K": 1e+19, "600 K": 4e+19, "900 K": 7e+19}, "seebeck_coefficient_at_that_power_factor_microvolt_per_K": {"300 K": -130, "600 K": -134, "900 K": -138}, "gap_of_these_bands_eV": 2.42}, "structure": {"origin_choice": 2, "cell": {"a": 4.05, "c": 8.846}, "sites": [["Sr", "2c", 0.25, 0.25, 0.3392], ["Cu", "2a", 0.75, 0.25, 0], ["Se", "2c", 0.25, 0.25, 0.8318], ["F", "2b", 0.75, 0.25, 0.5]], "relaxed_in": "r²SCAN", "starting_structure": "a calculated one from the Materials Project"}, "ground_state": {"method": "r²SCAN", "program": "dft", "energy_above_hull_meV_per_atom": 0, "magnetic_order": "none"}, "notes_on_the_results": {"notes": ["The bands are r²SCAN's, corrected by a fit to HSE06's own levels at 41 k-points. Near the edges the fit misses a point that is left out of it by about 2 meV, on average.", "The bands have a gap of 2.42 eV, against a gap of 1.71 eV in r²SCAN with spin–orbit coupling.", "Within 0.3 eV of their bottom, the conduction bands have minima at Γ (one valley).", "The sums count the calculated bands' states within 1.2 eV of the band edges, with BoltzTraP2's limit on the Fermi function's argument (fd._FD_XMAX) set to 60. For the second set, our script finds the mean squared velocity at each energy in bins of 0.005 meV, on up to eight randomly shifted k-meshes.", "BoltzTraP2 interpolated the bands from 262 k-points that symmetry leaves distinct, and misses further points near the edges by about 1 meV. The crystal's lattice planes lie up to 8.8 Å apart, so each k-point near a band edge was put on a line of 12 across the zone, at right angles to those planes. As a check, the sums were repeated with lines of half as many, and with a Fourier series that is smoother from one line to the next, each time with other random shifts. That changes the given tables of Seebeck coefficients and conductivities by 1% or less, with a coefficient's size taken as at least 86 μV/K and at most 500.", "A null Seebeck coefficient at one doping is where the Fermi level would lie over 0.5 eV beyond the gap, which wasn't calculated."]}, "run_times": {"this_property": ["r²SCAN+SOC single point with band energies, 4 runs (8 atoms, 64 k-points): from 12 s (bands at 40 k-points) to 21 s (bands at 118 k-points) on 16 vCPUs, summing to 63 s.", "r²SCAN+SOC single point with band energies, 2 runs (8 atoms, 64 k-points): 18 s (bands at 10 k-points) and 20 s (bands at 16 k-points) on 4 vCPUs (AMD EPYC).", "Gaussian-process model of a hybrid's correction to the bands, 3 runs: 1 to 2 s each on 4 vCPUs (AMD EPYC), summing to 4 s.", "HSE06+SOC single point with band energies, 2 runs (8 atoms, 32 k-points, light settings): 75 s (bands at 18 k-points) and 87 s (bands at 13 k-points) on 16 vCPUs (AMD EPYC).", "BoltzTraP2, band interpolation and Boltzmann transport, 3 runs (8 atoms, 8 bands): from 12 s (262 irreducible k-points) to 17 s (200 irreducible k-points) on 4 vCPUs (Intel Xeon), summing to 43 s.", "BoltzTraP2, band interpolation and search for valleys (8 atoms, 8 bands, 150 irreducible k-points): 4 s on 4 vCPUs (Intel Xeon).", "Together these used 66 vCPU-minutes."]}}